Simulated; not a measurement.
{"material": "amorphous SiO₂/largely crystalline HfO₂ with an oxide layer of Al, at 10.9×10¹⁴ cations/cm²", "family": "thinner and thicker dipole layers between amorphous silica and largely crystalline hafnia", "design": {"dopant": "Al", "codopant": null, "share": 50, "cations": 12}, "added_cations_1e14_per_cm2": {"Al": 10.88}, "method": "Learned potentials made this structure. NEP89 quenched the two films, and PET-MAD relaxed them, and then, with every mass set to 25 u, melted the middle of the stack at 5000 K, held it at 3200 K for 4.5 ps, cooled it to 1400 K in 9 ps and then to 100 K, and relaxed it. r²SCAN at 500 eV (PAW, Γ point, dipole correction) then relaxed it for up to 12 steps, towards 0.12 eV/Å. Atoms tagged 0 stayed where the potentials put them, and those tagged 2 moved as one body. The undoped stacks' and crystalline oxides' values were calculated beforehand in the DFT code, with the same PAW files. A threshold shift is the vacuum step of a blank, which is the same stack with a layer of HfO₂, less this stack's. The blank's layer has as many cations as this one. What HSE06 adds to the blank is taken from a blank with eight. No cell was tested for whether bonds still join the silica to the hafnia.", "check_against_measurements": "At this dose the method failed its check. With La, Al and Y, mean shifts from the blank were 0.37 V off, where predicting no shift gives 0.29, though the three came out in the measured order. From the stack with no layer, which wasn't the check's zero, they were 0.20 V off. The measured values were interpolated or scaled from other doses, and the other elements and quantities are unchecked at this one. Measured with Al alone, in other stacks: +40 mV for each 10¹⁴/cm² (Suarez-Segovia et al., IEEE Electron Device Letters), and +0.12 V for 0.56 nm of its oxide (Zheng et al., IEEE Transactions on Electron Devices, 2022).", "limits": "There is no silicon channel, gate metal or fixed charge, and the layer was put at the interface by hand. The potentials have no explicit long-range electrostatics. PET-MAD's energies favour large dipoles more than r²SCAN's do, so it probably exaggerates differences between layers. The slab's free faces can set its gap. The melt's height is fixed by an assumed volume for each oxide, which the added thickness mostly repeats.", "note": "This is one small glass. Its step scatters from glass to glass by 0.6 to 1.2 V, depending on the layer, so only the mean of many is a prediction. A state's shares are as the DFT code divides it among the atoms, and another division would give other shares.", "zero_of_the_shifts": "The blank only adds HfO₂ to HfO₂, which should shift nothing, yet its vacuum step lies 0.41 ± 0.05 V from that of the stack with no layer, for an unknown cause. So the zero of these shifts is unsure by about that much, and those from the blank were mostly more negative than the measured ones.", "threshold_shift_of_all_cells_V": {"mean": 0.295, "standard_error": 0.088, "cells": 125, "mean_from_the_stack_with_no_layer": 0.718}, "r2SCAN": {"vacuum_step_hafnia_less_silica_eV": -1.798, "slab_gap_eV": 4.272, "highest_filled_state_shares": {"O": 0.96, "Si": 0.0, "Hf": 0.04, "Al": 0.0}, "lowest_empty_state_shares": {"O": 0.39, "Si": 0.0, "Hf": 0.61, "Al": 0.0}, "threshold_shift_V": 0.36, "largest_force_left_eV_per_angstrom": 0.064, "dopants": {"Al": {"effective_coordination_number": 4.22, "oxygen_bond_angstrom": 1.793, "share_of_its_oxygens_on_Si": 0.29, "share_of_its_oxygens_on_Hf": 0.74}}, "Si_O_Si_bridges": 42, "oxygens_on_one_Si": 12, "O_O_bonds": 0}, "structure_from_the_learned_potentials": {"cell_angstrom": [10.5, 10.5, 30.0], "elements": "O Si Si O O Si Si O O Si O O O O O O Si Si O O O O O Si O O O O O Si O O Si Si Si O O O O O Si O Si O O Si O Si O O O O O O Si Si Si O Si O Si O O O O O Si Si Si O O O O O Hf O O O O O Hf O Hf O Hf O O O O Hf O O O O O Hf O Hf Hf O Hf O O Hf Hf O O O O Hf O O Hf O O Hf Hf O Hf Hf O Hf Hf O O O Hf O O O O Hf O Hf O O Hf Hf O O O O O O Al O O Al O O O O O Al O O Al Al O Al O Al O O O O O Al O Al Al O Al Al", "tags": "100010010110110111110011000011111010011100101100100110011100101100100111222212212121221211222221122221211212112212211212111111212112211222111111111111111111111111111111111111", "positions_angstrom": [[4.523, 1.674, 11.823], [0.858, 0.258, 6.845], [0.683, 7.931, 6.497], [0.767, 7.976, 8.127], [6.403, 3.371, 13.338], [5.648, 7.048, 6.752], [1.409, 3.101, 6.91], [2.875, 7.156, 15.797], [6.904, 7.275, 5.699], [3.232, 2.523, 12.373], [0.628, 0.19, 11.926], [8.52, 2.298, 8.372], [3.933, 2.016, 9.282], [4.409, 10.056, 10.263], [2.857, 6.079, 8.217], [0.194, 8.142, 12.219], [0.696, 6.588, 11.955], [4.822, 1.137, 10.32], [9.839, 5.763, 11.652], [2.063, 8.922, 10.23], [10.346, 3.455, 6.652], [1.143, 9.414, 5.963], [7.581, 3.158, 16.061], [10.11, 9.537, 11.555], [4.306, 6.373, 6.096], [8.108, 4.556, 7.151], [7.948, 8.412, 7.784], [8.141, 2.042, 5.899], [8.587, 9.965, 11.903], [7.527, 2.532, 9.706], [7.417, 5.071, 11.847], [1.573, 6.332, 10.612], [6.83, 9.874, 14.236], [8.178, 8.204, 6.163], [7.33, 9.041, 11.414], [1.36, 10.481, 8.368], [1.685, 6.778, 5.969], [2.165, 2.571, 11.135], [6.775, 9.254, 9.882], [3.171, 9.256, 12.467], [8.206, 0.493, 6.453], [6.148, 6.028, 7.9], [7.768, 3.628, 12.484], [6.993, 0.261, 7.548], [3.63, 3.983, 12.832], [3.497, 8.859, 10.926], [1.627, 2.932, 8.497], [8.802, 3.104, 6.976], [9.993, 9.302, 9.953], [5.395, 8.51, 7.481], [6.852, 3.969, 9.402], [8.188, 2.672, 11.22], [3.959, 7.307, 10.481], [9.749, 0.4, 6.967], [2.838, 5.842, 6.623], [2.741, 3.055, 9.682], [8.384, 6.102, 11.072], [7.856, 7.539, 11.495], [6.639, 9.308, 8.216], [1.596, 1.596, 6.277], [8.966, 3.778, 15.299], [2.412, 4.269, 6.337], [6.408, 9.248, 12.782], [6.376, 1.402, 9.92], [9.667, 7.594, 5.974], [8.064, 9.692, 5.458], [2.98, 6.098, 9.844], [0.899, 9.18, 9.218], [7.376, 5.182, 8.468], [8.37, 5.991, 9.452], [8.875, 3.65, 13.687], [3.398, 4.524, 10.0], [4.586, 6.533, 22.731], [4.256, 8.282, 24.541], [3.107, 10.033, 24.116], [7.065, 4.783, 24.495], [8.96, 10.296, 19.619], [9.509, 8.286, 24.539], [7.107, 10.036, 22.536], [0.203, 7.523, 15.206], [0.444, 1.283, 23.009], [5.25, 6.14, 14.231], [5.7, 4.782, 23.017], [0.464, 0.604, 17.127], [3.11, 3.032, 24.113], [1.812, 4.788, 24.492], [0.592, 4.817, 20.848], [7.113, 6.527, 22.534], [8.567, 7.35, 19.595], [10.238, 1.35, 18.96], [4.583, 3.033, 22.722], [4.582, 10.035, 22.731], [9.835, 6.536, 22.726], [1.811, 1.283, 24.482], [9.508, 4.788, 24.542], [2.744, 10.284, 20.62], [3.17, 4.753, 20.749], [8.363, 6.533, 24.119], [5.698, 1.285, 23.02], [9.506, 1.279, 24.537], [8.362, 3.034, 24.124], [5.956, 4.599, 20.896], [1.858, 3.037, 22.529], [1.883, 3.216, 20.361], [4.937, 6.914, 15.992], [7.114, 3.033, 22.537], [0.547, 1.649, 20.796], [9.834, 3.037, 22.733], [4.621, 8.329, 17.596], [8.788, 6.43, 17.51], [9.828, 10.033, 22.721], [7.067, 8.282, 24.487], [10.325, 9.286, 15.754], [1.858, 10.03, 22.528], [1.862, 6.532, 22.529], [4.926, 2.97, 20.228], [7.196, 6.123, 20.379], [4.252, 1.287, 24.541], [4.801, 10.318, 17.095], [3.11, 6.532, 24.117], [2.984, 0.072, 16.211], [4.262, 3.419, 17.051], [1.862, 6.312, 20.494], [3.502, 0.028, 18.66], [0.227, 6.652, 18.404], [5.832, 3.243, 18.432], [0.449, 4.787, 23.014], [1.216, 8.662, 17.368], [1.815, 8.285, 24.486], [9.02, 5.254, 15.956], [0.638, 8.026, 20.87], [8.362, 10.032, 24.118], [7.064, 1.287, 24.496], [10.139, 8.589, 19.239], [5.778, 7.256, 19.941], [4.255, 4.779, 24.536], [0.448, 8.286, 23.011], [5.696, 8.284, 23.017], [10.249, 2.981, 15.814], [0.684, 3.145, 18.533], [6.109, 1.3, 20.418], [3.38, 1.651, 20.903], [6.751, 10.138, 17.94], [3.484, 8.461, 20.553], [1.004, 3.643, 16.829], [1.13, 10.193, 19.371], [2.605, 1.516, 13.559], [1.973, 10.227, 17.694], [5.858, 9.252, 15.48], [2.39, 2.725, 16.233], [2.842, 6.695, 18.745], [4.667, 5.346, 17.084], [8.309, 2.039, 18.656], [5.02, 4.523, 13.697], [8.254, 9.461, 15.082], [1.371, 5.32, 16.397], [4.281, 7.681, 19.177], [2.039, 1.263, 15.3], [6.752, 0.946, 14.232], [7.395, 8.942, 16.714], [4.85, 3.532, 15.128], [6.198, 2.376, 15.015], [3.346, 3.079, 18.854], [7.024, 7.207, 16.791], [1.03, 10.405, 14.573], [7.908, 4.978, 18.634], [9.081, 8.622, 17.338], [1.924, 10.37, 12.994], [1.473, 6.033, 13.238], [1.765, 6.897, 17.345], [1.531, 6.392, 14.895], [5.335, 1.632, 16.49], [7.359, 0.601, 19.339], [7.474, 3.398, 17.912]]}, "structure_after_r2SCAN": {"cell_angstrom": [10.5, 10.5, 30.0], "elements": "O Si Si O O Si Si O O Si O O O O O O Si Si O O O O O Si O O O O O Si O O Si Si Si O O O O O Si O Si O O Si O Si O O O O O O Si Si Si O Si O Si O O O O O Si Si Si O O O O O Hf O O O O O Hf O Hf O Hf O O O O Hf O O O O O Hf O Hf Hf O Hf O O Hf Hf O O O O Hf O O Hf O O Hf Hf O Hf Hf O Hf Hf O O O Hf O O O O Hf O Hf O O Hf Hf O O O O O O Al O O Al O O O O O Al O O Al Al O Al O Al O O O O O Al O Al Al O Al Al", "tags": "100010010110110111110011000011111010011100101100100110011100101100100111222212212121221211222221122221211212112212211212111111212112211222111111111111111111111111111111111111", "positions_angstrom": [[4.465, 1.563, 11.809], [0.858, 0.258, 6.845], [0.683, 7.931, 6.497], [0.767, 7.976, 8.127], [6.437, 3.183, 13.232], [5.648, 7.048, 6.752], [1.409, 3.101, 6.91], [2.906, 6.887, 15.693], [6.904, 7.275, 5.699], [3.17, 2.398, 12.371], [0.62, 0.141, 11.893], [8.52, 2.298, 8.372], [3.914, 1.995, 9.275], [4.415, 10.01, 10.193], [2.857, 6.079, 8.217], [0.21, 8.093, 12.203], [0.71, 6.541, 11.895], [4.801, 1.095, 10.291], [9.855, 5.711, 11.635], [2.072, 8.906, 10.215], [10.346, 3.455, 6.652], [1.143, 9.414, 5.963], [7.627, 2.9, 15.96], [10.1, 9.486, 11.544], [4.306, 6.373, 6.096], [8.108, 4.556, 7.151], [7.948, 8.412, 7.784], [8.141, 2.042, 5.899], [8.574, 9.873, 11.913], [7.51, 2.514, 9.669], [7.46, 4.98, 11.85], [1.549, 6.335, 10.529], [6.869, 9.684, 14.153], [8.178, 8.204, 6.163], [7.326, 8.961, 11.377], [1.36, 10.481, 8.368], [1.685, 6.778, 5.969], [2.128, 2.505, 11.117], [6.776, 9.242, 9.87], [3.216, 9.168, 12.422], [8.206, 0.493, 6.453], [6.148, 6.028, 7.9], [7.807, 3.506, 12.418], [6.993, 0.261, 7.548], [3.591, 3.844, 12.847], [3.522, 8.81, 10.872], [1.627, 2.932, 8.497], [8.802, 3.104, 6.976], [9.984, 9.272, 9.944], [5.395, 8.51, 7.481], [6.852, 3.969, 9.402], [8.239, 2.597, 11.14], [3.974, 7.262, 10.442], [9.749, 0.4, 6.967], [2.838, 5.842, 6.623], [2.725, 3.028, 9.688], [8.397, 6.03, 11.065], [7.846, 7.461, 11.458], [6.639, 9.308, 8.216], [1.596, 1.596, 6.277], [9.01, 3.509, 15.206], [2.412, 4.269, 6.337], [6.364, 9.117, 12.705], [6.348, 1.401, 9.905], [9.667, 7.594, 5.974], [8.064, 9.692, 5.458], [2.978, 6.067, 9.827], [0.899, 9.18, 9.218], [7.376, 5.182, 8.468], [8.392, 5.957, 9.446], [8.924, 3.448, 13.598], [3.378, 4.495, 10.018], [4.61, 6.235, 22.57], [4.28, 7.984, 24.381], [3.132, 9.735, 23.955], [7.089, 4.485, 24.335], [8.973, 10.015, 19.482], [9.533, 7.988, 24.378], [7.132, 9.738, 22.375], [0.217, 7.218, 15.138], [0.468, 0.985, 22.849], [5.318, 5.938, 14.126], [5.725, 4.484, 22.856], [0.518, 0.342, 16.987], [3.135, 2.735, 23.953], [1.837, 4.49, 24.331], [0.619, 4.535, 20.691], [7.138, 6.229, 22.373], [8.59, 7.065, 19.462], [10.249, 1.065, 18.817], [4.608, 2.735, 22.562], [4.606, 9.738, 22.57], [9.859, 6.239, 22.565], [1.836, 0.985, 24.321], [9.532, 4.49, 24.382], [2.784, 9.981, 20.472], [3.193, 4.452, 20.599], [8.388, 6.235, 23.958], [5.723, 0.987, 22.86], [9.53, 0.981, 24.377], [8.386, 2.736, 23.963], [5.974, 4.319, 20.744], [1.882, 2.739, 22.369], [1.89, 2.922, 20.214], [4.972, 6.648, 15.897], [7.138, 2.736, 22.377], [0.538, 1.364, 20.647], [9.858, 2.739, 22.573], [4.661, 8.072, 17.47], [8.807, 6.172, 17.382], [9.852, 9.735, 22.56], [7.091, 7.985, 24.327], [10.345, 8.995, 15.638], [1.882, 9.732, 22.368], [1.887, 6.235, 22.368], [4.927, 2.69, 20.1], [7.211, 5.833, 20.225], [4.277, 0.99, 24.381], [4.82, 10.068, 16.953], [3.134, 6.234, 23.956], [2.998, -0.173, 16.097], [4.286, 3.156, 16.935], [1.9, 6.026, 20.344], [3.537, -0.28, 18.542], [0.243, 6.382, 18.256], [5.85, 2.944, 18.312], [0.473, 4.489, 22.854], [1.243, 8.39, 17.245], [1.839, 7.987, 24.325], [9.081, 4.978, 15.857], [0.665, 7.735, 20.726], [8.386, 9.734, 23.957], [7.089, 0.989, 24.336], [10.156, 8.31, 19.112], [5.801, 6.986, 19.814], [4.279, 4.481, 24.376], [0.472, 7.989, 22.85], [5.721, 7.986, 22.857], [10.295, 2.688, 15.688], [0.684, 2.864, 18.398], [6.118, 1.009, 20.311], [3.383, 1.356, 20.764], [6.771, 9.888, 17.818], [3.489, 8.134, 20.419], [1.027, 3.384, 16.715], [1.15, 9.919, 19.241], [2.546, 1.367, 13.526], [2.006, 9.942, 17.578], [5.891, 9.049, 15.375], [2.418, 2.472, 16.15], [2.874, 6.411, 18.595], [4.725, 5.087, 16.993], [8.321, 1.763, 18.544], [5.057, 4.326, 13.612], [8.278, 9.199, 14.969], [1.412, 5.042, 16.268], [4.306, 7.396, 19.035], [1.97, 1.013, 15.259], [6.864, 0.756, 14.154], [7.413, 8.694, 16.6], [4.912, 3.325, 15.034], [6.239, 2.16, 14.909], [3.357, 2.788, 18.722], [7.052, 6.958, 16.649], [1.039, 10.136, 14.479], [7.912, 4.706, 18.483], [9.096, 8.369, 17.221], [1.924, 10.226, 12.921], [1.542, 5.93, 13.108], [1.778, 6.629, 17.215], [1.574, 6.134, 14.786], [5.351, 1.381, 16.349], [7.375, 0.328, 19.225], [7.488, 3.12, 17.799]]}, "run_times": ["melt and quench of 2 cells with the learned potential PET-MAD, 64 runs (174 atoms): 3,056 to 6,190 s each on 4 vCPUs (AMD EPYC).", "r²SCAN relaxation, 128 runs (174 atoms): 103 to 1,002 s each on 16 vCPUs (AMD EPYC, Intel Xeon).", "HSE06 single point, 4 runs (174 atoms): 357 to 930 s each on 16 vCPUs (AMD EPYC, Intel Xeon)."]}